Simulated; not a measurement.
{"formula": "Zr2PdCu", "space_group": "P4/mmm", "property": "electric field gradients and quadrupole couplings", "method": {"name": "r²SCAN", "program": "our DFT code", "known_error": "In our tests on 74 crystals, none a known magnet or with a U, 83 quadrupole couplings lay typically 10% from the measured ones, but small ones can be far off, and in four salts with nearly degenerate d orbitals Fe's Mössbauer splittings were mostly 1.6 to 3 times too large."}, "notes": ["The gradients are for atoms at rest. Vzz is the tensor's principal value of largest size. A coupling is the size of eQVzz/h, for the isotope's tabulated quadrupole moment Q (Stone, IAEA, INDC(NDS)-0833, 2021).", "The gradient at Pd is what is left of large parts that cancel. In our repeats of gradients over 0.3 × 10²¹ V/m² that passed our other checks, our DFT code's and VASP's sizes differed by over a quarter at 3 of 36 sites of Pd and 12 of 55 of Pt.", "The gradients are those of the magnetic state, whose order, uneven filling of the orbitals or slight distortion can give a site a gradient or an asymmetry that the structure's symmetry forbids. Where it makes a site's atoms differ, the largest is given. An NQR line leaves out the hyperfine field of that order, which would split it."], "caution": "Some of these results are doubtful; see the notes after them.", "values": {"sites": {"Zr": {"Vzz_1e21_V_per_m2": -1.66, "asymmetry": 0.84, "isotope": "91Zr", "quadrupole_coupling_size_MHz": 7.06, "highest_NQR_line_MHz": 1.92}, "Pd": {"Vzz_1e21_V_per_m2": 5.0, "asymmetry": 0.0, "isotope": "105Pd", "quadrupole_coupling_size_MHz": 79.8, "highest_NQR_line_MHz": 23.9}, "Cu": {"Vzz_1e21_V_per_m2": -1.36, "asymmetry": 0.0, "Vzz_axis": "along c", "isotope": "63Cu", "quadrupole_coupling_size_MHz": 7.23, "highest_NQR_line_MHz": 3.62}}}, "structure": {"cell": {"a": 4.597, "c": 3.408}, "sites": [["Zr", "2e", 0, 0.5, 0.5], ["Pd", "1a", 0, 0, 0], ["Cu", "1c", 0.5, 0.5, 0]], "relaxed_in": "r²SCAN", "starting_structure": "a calculated one from the Alexandria database"}, "ground_state": {"method": "r²SCAN", "program": "our DFT code", "energy_above_hull_meV_per_atom": 90, "magnetic_order": "antiferromagnetic", "kind_of_order_is_decided_in_this_method": false}, "notes_on_the_results": {"notes": ["By Löwdin's projections, Cu's d orbitals hold 9.67 electrons, and dxy + dx²−y² − (dxz + dyz)/2 − dz² is 0.00, with z along the axis of Vzz. These counts move charge from anions to cations, so they compare only between sites with like neighbours, and to about 0.03 electron. A positive imbalance makes Vzz more positive, but uneven p orbitals, which aren't counted, often outweigh it.", "At Zr and Pd, a coarser mesh of k-points may change the gradient by up to a quarter, or by 0.04 × 10²¹ V/m² where it is small.", "Where the asymmetry is near 1, Vzz's sign and axis say little.", "The remaining notes are on the crystal's structure and ground state.", "The magnetic order is undecided, since the lowest states are too close to rank with confidence. DFT often gives a metal weak moments that the real one lacks, so this one's may not be real."]}, "run_times": {"this_property": ["Our DFT code, r²SCAN single point with electric field gradients, 2 runs (8 atoms, spin-polarised): 36 s (1,280 k-points) and 57 s (2,700 k-points) on 16 vCPUs (Intel Xeon).", "Our DFT code, r²SCAN single point (8 atoms, 1,400 k-points, spin-polarised): 56 s on 16 vCPUs (Intel Xeon).", "Together these used 40 vCPU-minutes."]}}